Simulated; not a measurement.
{"formula": "La2CuS4", "space_group": "P2_1/m", "property": "band gap", "method": {"name": "HSE06, without phonons or spin–orbit coupling", "program": "dft", "known_error": "In our tests HSE06 closed several narrow gaps, of up to 0.3 eV, and an optical one of 0.75 eV. A zero can also be false where the real crystal has a lower symmetry."}, "notes": ["The calculation keeps the crystal's symmetry, so it could miss a gap that needs orbitals or charges to order, or atoms to pair."], "caution": "The crystal's structure or ground state is in some doubt; see the notes after the results.", "structure": {"cell": {"a": 6.815, "b": 5.774, "c": 8.221, "beta": 107.47}, "sites": [["La", "2e", 0.2253, 0.25, 0.4301], ["La", "2e", 0.2456, 0.25, 0.9374], ["Cu", "2e", 0.7447, 0.25, 0.8097], ["S", "2e", 0.9191, 0.25, 0.095], ["S", "2e", 0.929, 0.25, 0.617], ["S", "4f", 0.4898, 0.5119, 0.7408]], "relaxed_in": "r²SCAN", "starting_structure": "a calculated one from the Alexandria database"}, "values": {"band_gap_eV": 0.0}, "ground_state": {"method": "r²SCAN", "program": "dft", "energy_above_hull_meV_per_atom": 19, "band_gap_eV": 0.0, "magnetic_order": "none"}, "notes_on_the_results": {"notes": ["The remaining notes are on the crystal's structure and ground state.", "Another structure of this formula, a measured one (COD 1535215) in space group P2_1/c, lies 18 meV per atom below the crystal."]}, "run_times": {"this_property": ["HSE06 single point with band energies (14 atoms, 48 k-points, bands at 6 k-points): 4.2 min on 16 vCPUs (AMD EPYC).", "HSE06 single point (14 atoms, 48 k-points): 3.0 min on 16 vCPUs (AMD EPYC).", "Together these used 1.9 vCPU-hours."]}}